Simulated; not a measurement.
{"formula": "Rb2Cd2Te2Se", "space_group": "C2/m", "property": "electric field gradients and quadrupole couplings", "method": {"name": "r²SCAN+rVV10", "program": "dft", "known_error": "In our tests on 74 crystals, 83 quadrupole couplings of various elements lay typically 10% from the measured ones, and within 25% four times in five, though small ones can be far off."}, "notes": ["The gradients are for atoms at rest. Vzz is the tensor's principal value of largest size. A coupling is the size of eQVzz/h, for the isotope's tabulated quadrupole moment Q (Stone, IAEA, INDC(NDS)-0833, 2021).", "Spin–orbit coupling is left out, which can move the gradients at and beside Te. In our tests it moved some heavy elements' by next to nothing, and Bi's in Bi₂Se₃ by over half.", "The remaining notes are on the crystal's structure and ground state.", "The gap in r²SCAN+rVV10 is typically 20 to 30% too narrow, by our tests.", "With spin–orbit coupling a gap in r²SCAN+rVV10 is usually too narrow, so it needn't be nearer the real one than the gap without."], "caution": "Some of these results are doubtful; see the notes after them.", "values": {"sites": {"Rb": {"Vzz_1e21_V_per_m2": 4.67, "asymmetry": 0.04, "Vzz_axis": "at 88° to its shortest bond (to Se)", "isotope": "87Rb", "quadrupole_coupling_size_MHz": 15.1, "highest_NQR_line_MHz": 7.54}, "Cd": {"Vzz_1e21_V_per_m2": 3.47, "asymmetry": 0.91}, "Te": {"Vzz_1e21_V_per_m2": -14.4, "asymmetry": 0.58}, "Se": {"Vzz_1e21_V_per_m2": 29.7, "asymmetry": 0.1}}}, "structure": {"cell": {"a": 14.83, "b": 4.605, "c": 8.654, "beta": 122.02}, "sites": [["Rb", "4i", 0.4423, 0, 0.6802], ["Cd", "4i", 0.1941, 0, 0.0775], ["Te", "4i", 0.1834, 0, 0.7276], ["Se", "2a", 0, 0, 0]], "relaxed_in": "r²SCAN+rVV10", "starting_structure": "a calculated one from the Alexandria database"}, "ground_state": {"method": "r²SCAN+rVV10", "program": "dft", "energy_above_hull_meV_per_atom": 20, "magnetic_order": "none"}, "notes_on_the_results": {"notes": ["Where the asymmetry is near 1, Vzz's sign and axis say little."]}, "run_times": {"this_property": ["r²SCAN+rVV10 single point with electric field gradients (7 atoms, 189 k-points): 35 s on 4 vCPUs (Intel Xeon)."]}}